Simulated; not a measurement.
{"formula": "NaCu4F8", "space_group": "C2/m", "property": "orbital make-up of the electronic states", "method": {"name": "r²SCAN+U (U = 3 eV on Cu), with Löwdin's projections of the states", "program": "our DFT code", "known_error": "In our tests on eleven compounds of Cr to Ni, VASP's U, which acts on other orbitals than our DFT code's, gave the d states 1 to 9 points more of the valence edge, in one made the lowest empty state another band's, and moved the d states' centre up by up to 0.4 eV and the anion's p down by up to 0.6 in the five where those were compared, while another choice of orbitals often changes a share by 10 to 60% of itself."}, "notes": ["Our DFT code projects the states on free atoms' orbitals, made orthogonal by Löwdin's method, and our own script averages over energy, so counts and shares are approximate.", "A shell's centre is the mean energy of the middle 80% of its filled states, over all its element's atoms, and its marks are the means around their 10% and 90% points. Its count includes its share of the bonds, so a formally empty shell has one too.", "What a shell has below the lowest energy that is counted, as in the 2s bands of N, O and F, is left out, so its count can be short.", "Energies are from the Fermi level, and states are counted down to −12 eV. A shell may have gaps between its marks, so its centre is a mean and needn't be a level. Weight in a distant band can pull a mark far out, and the centre too.", "The U lowers the filled states of the shell that it acts on and raises the empty ones, so these figures depend on its size.", "Densities of states are of both spins, and are converged to about 5%, except beside narrow peaks and in dips. Those at the Fermi level are averaged over about 0.1 eV, so beside a steep edge they take in its tail.", "The rest of the states lies in shells that aren't named, such as most elements' outer s, or in no orbital, as between the atoms. Most metals' empty p shells aren't projected on, so their neighbours' counts and shares take in part of that weight.", "The remaining notes are on the crystal's structure and ground state.", "r²SCAN+U can choose the wrong magnetic order, or give one to a crystal that really has none."], "caution": "The crystal's structure or ground state is in some doubt; see the notes after the results.", "values": {"filled_shells": {"Cu 3d": {"electrons_per_atom": 9.3, "centre_eV": -4.32, "lower_mark_eV": -7.0, "upper_mark_eV": -2.8}, "F 2p": {"electrons_per_atom": 5.7, "centre_eV": -5.86, "lower_mark_eV": -7.5, "upper_mark_eV": -3.4}}, "states_at_the_fermi_level_per_eV_per_atom": 0.95, "mean_states_per_eV_per_atom_in_ranges_from_the_fermi_level": {"−1.5 to 0 eV": 0.051, "−0.3 to 0 eV": 0.26, "0 to 0.3 eV": 0.64, "0 to 1.5 eV": 0.15}, "shares_at_the_fermi_level_percent": {"Cu 3d": 82, "F 2p": 16, "the rest": 3}, "states_at_the_fermi_level_per_eV_per_atom_of_its_element": {"Cu 3d": 2.52, "F 2p": 0.24}}, "structure": {"cell": {"a": 10.816, "b": 5.92, "c": 7.396, "beta": 129.77}, "sites": [["Na", "2a", 0, 0, 0], ["Cu", "4h", 0, 0.2483, 0.5], ["Cu", "4i", 0.2737, 0, 0.0084], ["F", "4i", 0.0082, 0, 0.3309], ["F", "4i", 0.4818, 0, 0.654], ["F", "8j", 0.2193, 0.2349, 0.1437]], "relaxed_in": "r²SCAN+U (U = 3 eV on Cu)", "starting_structure": "a calculated one from the Alexandria database"}, "ground_state": {"method": "r²SCAN+U", "program": "our DFT code", "energy_above_hull_meV_per_atom": 108, "magnetic_order": "ferromagnetic", "kind_of_order_is_decided_in_this_method": false}, "notes_on_the_results": {"notes": ["Within 1.5 eV of the Fermi level the density of states, per eV and atom and averaged over about 0.1 eV, is highest (0.95) at the Fermi level. It stays above half of that from −0.08 to +0.18 eV. Unaveraged, it is under 0.002, as in a gap or a very light band, from about −2.23 to −0.08 eV.", "The remaining notes are on the crystal's structure and ground state.", "The lowest calculated mixture of competing phases rests on the fitted energy of Cu, with which that metal's compounds are usually off by 0.1 eV for each of its atoms, and seldom by over 0.3. Alloys and other metal-rich compounds of Cu are left out in r²SCAN+U, and one of them might lower the mixture.", "The magnetic order is undecided, since the lowest states are too close to rank with confidence.", "The electrons with a U may settle in several states, and this is the lowest that a search found in this cell.", "The ground state's Fermi level lies less than 0.1 eV above a gap of about 2.2 eV, with 1 electron between them for every 13 atoms.", "The crystal comes out as a metal with its U, which suits insulators: a U favours moments, and an order of charges or orbitals that would open a gap can be missed."]}, "run_times": {"this_property": ["Our DFT code, r²SCAN+U single point with density of states (13 atoms, 8×8×8 k-mesh, 14×14×14 k-mesh for the density of states, spin-polarised): 4.1 min on 16 vCPUs (Intel Xeon)."]}}